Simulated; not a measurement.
{"formula": "SiTe2", "space_group": "Ibam", "property": "spin–orbit splittings at the band edges", "method": {"name": "r²SCAN with spin–orbit coupling", "program": "dft", "known_error": "In our tests on 11 semiconductors with no atom heavier than tellurium, r²SCAN's split-off energies were typically 5% under the measured ones (in Carrier and Wei, arXiv:cond-mat/0403409), while its gaps are usually too narrow, and its spin splittings have had only one test against measurement (Sakano et al., arXiv:1205.3005)."}, "notes": ["The bands, and so the gap, were made self-consistent with spin–orbit coupling, with no atom moved.", "The crystal has an inversion, which with time reversal keeps every level twofold, so no band's spins are split.", "Coordinates of k are in the reciprocal axes of the conventional cell.", "The remaining notes are on the crystal's structure and ground state.", "With spin–orbit coupling a gap in r²SCAN+rVV10 is usually too narrow, so it needn't be nearer the real one than the gap without."], "caution": "Some of these results are doubtful; see the notes after them.", "structure": {"cell": {"a": 6.79, "b": 9.488, "c": 6.438}, "sites": [["Si", "4a", 0, 0, 0.25], ["Te", "8j", 0.2185, 0.1326, 0]], "relaxed_in": "r²SCAN+rVV10", "starting_structure": "a guess, made by putting other elements into a known structure and scaling its cell"}, "values": {"r²SCAN_gap_without_the_coupling_eV": 0.39, "r²SCAN_gap_with_the_coupling_eV": 0.25, "valence_top_at": "Γ", "conduction_bottom_at": "zone-boundary point k = (0, 1, 0)", "valence_spin_splitting_meV": 0, "valence_spin_splitting_coefficient_α_eV_Å": 0, "conduction_spin_splitting_meV": 0, "conduction_spin_splitting_coefficient_α_eV_Å": 0}, "ground_state": {"method": "r²SCAN+rVV10", "program": "dft", "energy_above_hull_meV_per_atom": 32, "magnetic_order": "none"}, "notes_on_the_results": {"notes": ["In so narrow a gap the coupling may have inverted the bands, which this calculation doesn't check.", "Without the coupling, neither edge is a threefold level that lies clear of the other bands, so no split-off energy is given.", "The remaining notes are on the crystal's structure and ground state.", "The crystal lies 32 meV per atom above another structure of this formula, one built by analogy with a form of SiS₂, in space group P2_1/c, whose strongest bonds, judged by their lengths, form a three-dimensional network.", "In r²SCAN+rVV10, a gap as narrow as this crystal's is often half the real one, or less."]}, "run_times": {"this_property": ["r²SCAN single point, 2 runs (6 atoms): 5 s (48 k-points) and 9 s (192 k-points) on 4 vCPUs (AMD EPYC).", "r²SCAN single point with band energies, 2 runs (6 atoms, 5×5×5 k-mesh): 8 s (bands at 15 k-points) and 13 s (bands at 103 k-points) on 4 vCPUs (AMD EPYC).", "r²SCAN+SOC single point with band energies (6 atoms, 72 k-points, with a search for the band edges over many further k-points): 6 s on 16 vCPUs (AMD EPYC).", "Together these used 3.9 vCPU-minutes."]}}